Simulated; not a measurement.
{"formula": "Y2Cu2O2TeS", "space_group": "P4mm", "property": "band gap", "method": {"name": "HSE06, without phonons or spin–orbit coupling, but for the values that name the coupling", "program": "dft", "known_error": "In our tests on 80 compounds of Cu or Ag, HSE06 missed the measured gap by 0.35 eV on average, and was usually too narrow."}, "notes": ["The change that spin–orbit coupling makes to the gap is from HSE06 made self-consistent with it."], "values": {"band_gap_eV": 1.92, "gap_type": "indirect", "valence_top_at": "R", "conduction_bottom_at": "Γ", "least_direct_gap_eV": 1.95, "least_direct_gap_at": "Γ", "band_gap_with_spin_orbit_eV": 1.76, "gap_type_with_spin_orbit": "direct, or nearly so", "least_direct_gap_with_spin_orbit_eV": 1.76}, "structure": {"cell": {"a": 3.901, "c": 8.861}, "sites": [["Y", "1a", 0, 0, 0], ["Y", "1b", 0.5, 0.5, 0.2482], ["Cu", "2c", 0.5, 0, 0.6733], ["O", "2c", 0.5, 0, 0.1242], ["Te", "1a", 0, 0, 0.4635], ["S", "1b", 0.5, 0.5, 0.8219]], "relaxed_in": "r²SCAN", "starting_structure": "a calculated one from the Open Quantum Materials Database"}, "ground_state": {"method": "r²SCAN", "program": "dft", "energy_above_hull_meV_per_atom": 98, "band_gap_eV": 1.48, "band_gap_with_spin_orbit_eV": 1.34, "magnetic_order": "none"}, "run_times": {"this_property": ["HSE06 single point with band energies, 2 runs (8 atoms, 147 k-points): 21 s (bands at 6 k-points) and 28 s (bands at 1 k-point) on 16 vCPUs.", "HSE06 single point (8 atoms, 36 k-points): 7 s on 16 vCPUs (AMD EPYC).", "HSE06+SOC single point (8 atoms, 36 k-points): 35 s on 16 vCPUs (AMD EPYC).", "Together these used 24 vCPU-minutes."]}}